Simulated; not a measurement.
{"formula": "Cr3Ge", "space_group": "Pm-3n", "property": "dilute substitutional solute", "of": {"solute": "Rh"}, "method": {"name": "r²SCAN supercell, relaxed in a fixed cell and corrected for its strain", "program": "our DFT code", "known_error": "In pure non-magnetic metals, plain r²SCAN missed 22 measured heats of solution by 0.13 eV on average and up to 0.5, 32 changes of volume by 0.6 Å³ and up to 3.8, with transition metals' the worst, and 18 bindings with a vacancy by 0.07 eV and up to 0.2, and all three heats at saturation were 0.3 to 0.7 eV too high; no compound was checked; no magnet was checked in this functional."}, "notes": ["One atom of Rh took the place of one of Cr or Ge in an antiferromagnetic supercell of 64 atoms that repeats every 9.4 Å, and the atoms were relaxed in the fixed cell. Each of two unlike sites was calculated.", "The remaining notes are on the crystal's structure and ground state.", "r²SCAN puts the magnetic metals Cr, Fe and Co too low in energy beside many of their compounds, so one that has been made can seem unstable, most of all where that element is among its competing phases.", "r²SCAN can give a metal moments that are too large, or that the real one lacks, and can choose the wrong order."], "caution": "The crystal's structure or ground state is in some doubt; see the notes after the results.", "values": {"replaces": "Cr", "heat_of_solution_from_its_element_eV": -0.51, "chemical_potential_of_the_replaced_atom_for_that_heat_from_its_element_eV": 0.0, "heat_of_solution_at_saturation_eV": 0.6, "change_of_volume_Å3_per_solute_atom": 13.3, "solute_moment_μB": 0.2}, "structure": {"cell": {"a": 4.676}, "sites": [["Cr", "6c", 0.25, 0, 0.5], ["Ge", "2a", 0, 0, 0]], "relaxed_in": "r²SCAN", "starting_structure": "a calculated one from the Materials Project"}, "ground_state": {"method": "r²SCAN", "program": "our DFT code", "energy_above_hull_meV_per_atom": 37, "magnetic_order": "antiferromagnetic"}, "repeats": [{"of": "a solute", "report": ["Rh as a solute, by VASP in r²SCAN, with the atoms where our DFT code left them, and our DFT code's values in brackets: its heat of solution is −0.53 eV (−0.51), its heat at saturation is 0.59 eV (0.60) and it changes the volume by 12.7 Å³ (13.3).", "Only the sites that gave those values were repeated. The repeat keeps the first calculation's atoms and supercell, so it doesn't show whether a lower form was missed, or test the supercell's size. It takes the first calculation's corrections for finer k-points and for the cell's swelling, its bulk modulus, and its chemical potentials as counted from the elements."], "run_times": {"this_calculation": ["Our DFT code, r²SCAN single point (8 atoms, 6×6×6 k-mesh, spin-polarised): 12 s on 4 vCPUs (AMD EPYC)."]}}], "notes_on_the_results": {"notes": ["Its heat of solution on Cr is −0.51 eV, counted from fcc Rh (space group Fm-3m), so dissolving it gives off heat. By these energies the host lies above a mixture of other phases, and so can't grow in equilibrium. The conditions that those would set stand in for its growth, with a chemical potential, counted from the element at 0 K, of 0.00 eV for Cr. The heat would be 0.08 eV on Ge. At saturation the heat on Cr is 0.60 eV, with chemical potentials, counted from the elements at 0 K, of −1.12 eV for Rh and 0.00 eV for Cr, in equilibrium with elemental Cr, solid Cr₅Ge₃ from the Materials Project and solid CrRhGe (structure by analogy). That heat depends on how stable solid CrRhGe really is, for which only a predicted structure was used. The higher the heat at saturation, the less dissolves. The host lies 37 meV per atom above its competing phases of other formulas, and is taken as level with them for the chemical potentials, which is a convention: setting them by the host and some of those phases could move a heat by many times that much.", "With the Rh on Cr, relaxing moves the nearest atoms: 2 Cr by 0.11 Å outwards; 4 Ge by 0.01 Å outwards on average. The Rh ends 0.04 Å off the site, and as nearest neighbours has 10 Cr at 2.45 to 2.91 Å and 4 Ge at 2.61 to 2.64 Å. By the cell's stress and the host's bulk modulus, each atom of Rh would swell the crystal by 13.3 Å³, or 104% of a mean atom's volume. For the fixed cell's strain, 0.03 eV has been taken off its energy there. For a large misfit, larger cells changed the heats by up to 0.2 eV in our three tests, and may change them by more. The Rh has a moment of 0.24 μB. A real solute's may fluctuate or be screened, which this calculation can't show, and its size and heat depend on it. The cell has a net moment of 2.57 μB, along the solute's.", "On Ge the Rh would change the volume by +15.9 Å³, has next to no moment, and has 12 Cr at 2.64 Å.", "No site between the atoms was calculated. Each cell was relaxed again after the Rh had been pushed 0.3 Å off its place, so that no symmetry could hold it. That gained no more than 0.02 eV. A lower form may still have been missed. Zero-point motion and the entropy of vibrations are left out.", "The remaining notes are on the crystal's structure and ground state.", "In its magnetic order, a distortion strains the crystal by up to 0.8% and shifts atoms by up to 0.01 Å, which is averaged out in the structure that is given."]}, "run_times": {"this_property": ["Our DFT code, r²SCAN single point (8 atoms, 1,568 k-points, spin-polarised): 25 s on 16 vCPUs (AMD EPYC).", "Our DFT code, r²SCAN single point, 8 runs (spin-polarised): from 20 s (8 atoms, 1,568 k-points) to 6.9 min (64 atoms, 196 k-points) on 16 vCPUs (AMD EPYC), summing to 19 min.", "Our DFT code, r²SCAN relaxation in a fixed cell, 6 runs (64 atoms, 3×3×3 k-mesh, spin-polarised): from 1.8 min (5 steps) to 4.7 min (6 steps) on 16 vCPUs (AMD EPYC), summing to 19 min.", "Its runs, timed or not, include those on the perfect crystal, but not any shared ones behind its elements' energies and its competing phases."]}}